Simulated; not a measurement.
{"formula": "DyGa", "space_group": "Cmcm", "property": "plasma frequency and Fermi velocity", "method": {"name": "r²SCAN", "program": "Our DFT code and BoltzTraP2 26.3.1", "known_error": "In our tests on 28 metals, its plasma frequencies missed the measured ones by 13% in the median and were mostly too high, most of all in the magnets Fe and FeSn, at 1.7 and 2.6 times the measured."}, "notes": ["BoltzTraP2 interpolated the bands from 347 irreducible k-points. The sums over the Fermi surface are at 300 K, without spin–orbit coupling. The plasma frequency is Drude's, unscreened. All electrons are taken to have one mean free path λ, which isn't calculated. Correlations that make electrons heavier are left out.", "These are the figures of the magnetic order that is given, and can change much with that order.", "The remaining notes are on the crystal's structure and ground state.", "Dy is calculated as trivalent, with its 4f electrons held in the core, so their moment and levels are left out. Its PAW file is pslibrary's, regenerated with an added f projector that was set by agreement with VASP."], "caution": "The crystal's structure or ground state is in some doubt; see the notes after the results.", "structure": {"cell": {"a": 4.311, "b": 10.823, "c": 4.051}, "sites": [["Dy", "4c", 0, 0.1391, 0.25], ["Ga", "4c", 0, 0.4254, 0.25]], "relaxed_in": "r²SCAN", "starting_structure": "a measured one from the Crystallography Open Database"}, "values": {"plasma_frequency_eV": 3.24, "rms_fermi_velocity_1e5_m_per_s": 4.17, "resistivity_times_mean_free_path_1e-16_ohm_m2": 20.6, "lowest_plasma_frequency_eV": 2.62, "highest_plasma_frequency_eV": 3.82, "resistivity_times_mean_free_path_along_best_axis_1e-16_ohm_m2": 14.8, "resistivity_times_mean_free_path_along_worst_axis_1e-16_ohm_m2": 30.4, "spin_polarisation_of_current_percent": 37}, "ground_state": {"method": "r²SCAN", "program": "our DFT code", "energy_above_hull_meV_per_atom": 0, "magnetic_order_without_4f_moments": "ferromagnetic"}, "notes_on_the_results": {"notes": ["The plasma frequency is 3.82 eV along c, 3.17 along a and 2.62 along b, with a root mean square of 3.24.", "The resistivity times λ is 14.8 × 10⁻¹⁶ Ω m² along c, 22.3 along a and 30.4 along b, with a harmonic mean of 20.6.", "The mean plasma frequency is 2.68 eV for the majority spin and 1.82 eV for the minority spin, which add in squares. In these sums the two spins have 0.38 and 0.17 states per eV and atom, with root-mean-square velocities of 4.15 and 4.22 × 10⁵ m/s. With one relaxation time, the current's spin polarisation is 37%, in favour of the majority spin.", "The remaining notes are on the crystal's structure and ground state.", "DFT often gives a metal weak moments, outside its 4f shells, that the real one lacks, so this one's may not be real."]}, "run_times": {"this_property": ["Our DFT code, r²SCAN single point with band energies, 3 runs (4 atoms, 2,160 k-points, spin-polarised): from 17 s (bands at 156 k-points) to 21 s (bands at 320 k-points) on 16 vCPUs (AMD EPYC), summing to 55 s.", "BoltzTraP2, band interpolation and Boltzmann transport, 2 runs (4 atoms, 10 bands): 4 s (156 irreducible k-points) and 4 s (347 irreducible k-points) on 4 vCPUs (AMD EPYC).", "Together these used 15 vCPU-minutes."]}}